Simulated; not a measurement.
{"material": "amorphous SiO₂/largely crystalline HfO₂ with an oxide layer of 75% Lu and 25% Nb", "family": "dipole layers between amorphous silica and largely crystalline hafnia", "design": {"dopant": "Lu", "codopant": "Nb", "share": 25}, "added_cations_1e14_per_cm2": {"Lu": 5.44, "Nb": 1.81}, "method": "Learned potentials made this structure. NEP89 quenched the two films, and PET-MAD relaxed them, and then, with every mass set to 25 u, melted the middle of the stack at 5000 K, held it at 3200 K for 4.5 ps, cooled it to 1400 K in 9 ps and then to 100 K, and relaxed it. r²SCAN at 500 eV (PAW, Γ point, dipole correction) then relaxed it for up to 12 steps, towards 0.12 eV/Å. Atoms tagged 0 stayed where the potentials put them, and those tagged 2 moved as one body. The undoped stacks' and crystalline oxides' values were calculated beforehand in the DFT code, with the same PAW files. A threshold shift is the vacuum step of a blank, which is the same stack with a layer of HfO₂, less this stack's.", "check_against_measurements": "This method missed its check: for six elements, differences between mean shifts were 0.32 V off, where 0.25 was allowed and predicting no change gives 0.44. That supports a large change's direction, and not its size. The other quantities are unchecked. No measured shift was compared for Lu. No measured shift was compared for Nb.", "limits": "There is no silicon channel, gate metal or fixed charge, and the layer was put at the interface by hand. The potentials have no explicit long-range electrostatics. PET-MAD's energies favour large dipoles more than r²SCAN's do, so it probably exaggerates differences between layers. The slab's free faces can set its gap. The melt's height is fixed by an assumed volume for each oxide, which the added thickness mostly repeats.", "note": "This is one small glass. Its step scatters from glass to glass by 0.6 to 1.2 V, depending on the layer, so only the mean of many is a prediction. A state's shares are as the DFT code divides it among the atoms, and another division would give other shares.", "zero_of_the_shifts": "The blank only adds HfO₂ to HfO₂, which should shift nothing, yet its vacuum step lies 0.26 ± 0.05 V from that of the stack with no layer, for an unknown cause. So the zero of these shifts is unsure by about that much, and those from the blank were mostly more negative than the measured ones. This layer's mean shift is negative from the blank and positive from the stack with no layer, so the calculation doesn't show which way it moves a threshold.", "threshold_shift_of_all_cells_V": {"mean": -0.088, "standard_error": 0.078, "cells": 126, "mean_from_the_stack_with_no_layer": 0.186}, "r2SCAN": {"vacuum_step_hafnia_less_silica_eV": -1.825, "slab_gap_eV": 3.235, "highest_filled_state_shares": {"Si": 0.03, "O": 0.93, "Hf": 0.0, "Nb": 0.0, "Lu": 0.04}, "lowest_empty_state_shares": {"Si": 0.0, "O": 0.35, "Hf": 0.13, "Nb": 0.5, "Lu": 0.02}, "threshold_shift_V": 0.285, "largest_force_left_eV_per_angstrom": 0.09, "dopants": {"Lu": {"effective_coordination_number": 5.12, "oxygen_bond_angstrom": 2.188, "share_of_its_oxygens_on_Si": 0.37, "share_of_its_oxygens_on_Hf": 0.67}, "Nb": {"effective_coordination_number": 4.21, "oxygen_bond_angstrom": 1.911, "share_of_its_oxygens_on_Si": 0.2, "share_of_its_oxygens_on_Hf": 0.7}}, "Si_O_Si_bridges": 41, "oxygens_on_one_Si": 14, "O_O_bonds": 0}, "structure_from_the_learned_potentials": {"cell_angstrom": [10.5, 10.5, 30.0], "elements": "Si O Si O O O O Si Si Si O Si Si O O O O O Si O O O Si Si O O Si O O Si Si O Si O O O O O Si O O Si O O O O O Si Si O O O O Si Si O O O O O O Si Si O O O O Si O Si O O O Hf Hf O Hf Hf O Hf Hf O O O O O O O O O Hf Hf Hf O O O O O O O Hf Hf Hf Hf O O O O Hf O O O Hf O O Hf O O O O O Hf O O O O O Hf O O O O Hf O Hf Hf Hf Hf O O O O O Hf Nb O O O O O O O Lu Nb O O O Lu O O Lu Lu Lu Lu O O", "tags": "1111100100001101100111010101011000010011100001010010110000011100101110112221112112112111112221111212111212121111121222121121221211121111121112211111111111111111111111", "positions_angstrom": [[6.986, 5.72, 10.028], [0.844, 1.414, 13.286], [1.4, 7.003, 11.848], [6.625, 2.346, 10.585], [7.296, 0.02, 10.124], [4.228, 0.771, 6.255], [3.615, 0.023, 8.609], [9.712, 6.342, 10.228], [8.544, 1.323, 6.371], [1.654, 8.799, 6.875], [7.317, 7.693, 6.352], [6.32, 3.353, 6.407], [8.127, 5.024, 14.572], [5.887, 4.582, 9.765], [10.498, 6.438, 8.796], [5.174, 6.073, 13.364], [8.522, 5.253, 10.341], [3.289, 8.769, 6.706], [4.272, 9.977, 7.224], [6.706, 8.297, 13.376], [4.854, 0.434, 11.099], [9.318, 9.884, 12.423], [1.027, 1.058, 6.086], [5.713, 3.025, 9.434], [3.034, 5.487, 8.272], [4.197, 2.531, 9.729], [7.544, 6.204, 6.994], [9.185, 7.869, 10.533], [8.376, 9.32, 8.235], [1.63, 5.658, 14.712], [6.471, 6.787, 12.817], [3.107, 3.1, 7.381], [0.102, 6.146, 7.216], [7.594, 2.522, 5.822], [7.888, 10.376, 5.955], [8.451, 3.425, 14.249], [9.104, 5.886, 6.688], [1.35, 9.315, 8.417], [3.615, 1.442, 10.777], [9.915, 10.39, 10.006], [1.911, 6.654, 13.369], [2.081, 4.222, 7.916], [1.308, 1.248, 7.692], [0.946, 4.78, 6.909], [2.177, 1.953, 5.308], [2.667, 10.223, 13.626], [8.712, 1.345, 8.015], [6.431, 0.851, 11.206], [7.343, 9.203, 6.955], [6.665, 4.953, 6.414], [3.241, 2.106, 12.226], [1.139, 9.95, 5.828], [7.016, 0.664, 12.666], [2.714, 5.309, 9.945], [8.544, 0.18, 9.139], [5.803, 9.532, 7.347], [6.145, 2.661, 7.885], [0.892, 7.412, 6.566], [7.179, 6.339, 8.573], [7.81, 5.912, 13.304], [1.581, 4.114, 9.487], [2.479, 1.281, 13.43], [2.012, 0.276, 8.803], [4.918, 3.121, 5.57], [3.52, 4.722, 11.182], [10.025, 1.533, 5.726], [2.144, 0.855, 10.31], [9.919, 9.18, 11.112], [6.504, 6.733, 11.178], [3.613, 2.255, 6.081], [2.352, 6.819, 10.553], [0.856, 8.589, 11.797], [1.966, 9.772, 22.843], [8.972, 8.1, 23.974], [0.233, 5.664, 22.365], [0.182, 7.83, 18.085], [8.961, 2.802, 21.822], [8.479, 0.515, 16.79], [8.982, 4.674, 22.871], [2.991, 2.953, 16.516], [5.386, 8.062, 20.264], [7.223, 6.855, 24.101], [4.082, 6.291, 20.43], [10.36, 8.997, 20.478], [5.471, 1.708, 23.548], [1.853, 2.037, 19.757], [1.001, 2.379, 16.762], [1.163, 6.57, 16.026], [3.002, 4.843, 15.087], [5.079, 9.775, 19.132], [3.714, 0.373, 23.38], [7.215, 0.372, 23.392], [5.47, 8.109, 23.967], [3.47, 8.986, 20.716], [3.702, 3.766, 21.335], [7.911, 2.585, 16.919], [9.047, 5.729, 15.735], [3.725, 9.295, 24.684], [3.756, 8.869, 16.502], [8.973, 1.704, 23.564], [9.588, 7.706, 16.28], [7.892, 9.785, 13.862], [3.594, 0.521, 19.634], [3.733, 5.667, 22.364], [5.179, 2.841, 16.182], [1.972, 1.708, 23.546], [0.346, 6.328, 20.318], [1.962, 7.202, 22.167], [8.022, 4.721, 17.463], [3.582, 1.202, 21.566], [9.416, 8.331, 14.418], [7.22, 6.414, 20.492], [1.988, 2.781, 21.756], [5.483, 4.681, 22.86], [6.794, 0.479, 17.877], [0.212, 0.37, 23.391], [5.464, 7.201, 22.161], [3.723, 6.853, 24.104], [8.536, 6.56, 18.088], [0.218, 9.29, 24.692], [9.789, 0.446, 18.327], [8.992, 0.083, 20.345], [7.212, 9.293, 24.692], [3.87, 1.588, 17.82], [1.982, 4.678, 22.862], [0.223, 6.85, 24.11], [7.492, 1.005, 21.518], [7.238, 5.665, 22.363], [0.239, 3.726, 21.288], [9.416, 0.583, 14.993], [5.279, 1.986, 19.922], [5.472, 9.773, 22.832], [5.902, 2.239, 18.068], [5.571, 7.351, 18.372], [0.181, 2.312, 18.694], [8.916, 7.408, 19.956], [5.448, 2.811, 21.787], [1.969, 8.104, 23.972], [7.694, 9.015, 19.984], [2.088, 9.816, 18.689], [10.493, 1.054, 21.531], [8.976, 7.197, 22.166], [8.966, 9.768, 22.846], [1.699, 8.142, 20.261], [2.089, 8.64, 17.209], [2.555, 7.167, 18.532], [8.987, 2.172, 19.839], [9.907, 4.147, 18.171], [0.548, 4.552, 14.321], [6.886, 4.678, 15.618], [0.167, 6.012, 11.498], [6.25, 4.287, 18.37], [0.579, 9.747, 13.881], [6.614, 2.607, 14.915], [2.707, 4.454, 17.87], [0.766, 9.215, 16.005], [7.198, 3.696, 21.391], [5.78, 9.136, 17.249], [2.852, 2.237, 14.686], [5.655, 3.043, 13.492], [0.917, 5.718, 18.152], [10.468, 2.604, 14.74], [4.427, 5.583, 18.537], [4.029, 4.395, 13.136], [7.973, 9.016, 16.513], [6.846, 0.71, 15.209]]}, "structure_after_r2SCAN": {"cell_angstrom": [10.5, 10.5, 30.0], "elements": "Si O Si O O O O Si Si Si O Si Si O O O O O Si O O O Si Si O O Si O O Si Si O Si O O O O O Si O O Si O O O O O Si Si O O O O Si Si O O O O O O Si Si O O O O Si O Si O O O Hf Hf O Hf Hf O Hf Hf O O O O O O O O O Hf Hf Hf O O O O O O O Hf Hf Hf Hf O O O O Hf O O O Hf O O Hf O O O O O Hf O O O O O Hf O O O O Hf O Hf Hf Hf Hf O O O O O Hf Nb O O O O O O O Lu Nb O O O Lu O O Lu Lu Lu Lu O O", "tags": "1111100100001101100111010101011000010011100001010010110000011100101110112221112112112111112221111212111212121111121222121121221211121111121112211111111111111111111111", "positions_angstrom": [[6.967, 5.752, 10.034], [0.766, 1.509, 13.168], [1.383, 7.074, 11.828], [6.623, 2.354, 10.557], [7.289, 0.016, 10.118], [4.228, 0.771, 6.255], [3.615, 0.023, 8.609], [9.7, 6.369, 10.225], [8.544, 1.323, 6.371], [1.654, 8.799, 6.875], [7.317, 7.693, 6.352], [6.32, 3.353, 6.407], [8.077, 5.165, 14.542], [5.883, 4.6, 9.778], [10.498, 6.438, 8.796], [5.126, 6.143, 13.345], [8.5, 5.294, 10.375], [3.289, 8.769, 6.706], [4.272, 9.977, 7.224], [6.622, 8.389, 13.348], [4.832, 0.454, 11.081], [9.245, 9.915, 12.41], [1.027, 1.058, 6.086], [5.707, 3.05, 9.424], [3.034, 5.487, 8.272], [4.189, 2.562, 9.721], [7.544, 6.204, 6.994], [9.168, 7.895, 10.524], [8.376, 9.32, 8.235], [1.567, 5.822, 14.725], [6.408, 6.879, 12.779], [3.107, 3.1, 7.381], [0.102, 6.146, 7.216], [7.594, 2.522, 5.822], [7.888, 10.376, 5.955], [8.407, 3.567, 14.245], [9.104, 5.886, 6.688], [1.35, 9.315, 8.417], [3.604, 1.472, 10.76], [9.912, 10.413, 10.006], [1.886, 6.763, 13.362], [2.081, 4.222, 7.916], [1.308, 1.248, 7.692], [0.946, 4.78, 6.909], [2.177, 1.953, 5.308], [2.598, 10.38, 13.726], [8.712, 1.345, 8.015], [6.409, 0.865, 11.17], [7.343, 9.203, 6.955], [6.665, 4.953, 6.414], [3.234, 2.158, 12.202], [1.139, 9.95, 5.828], [6.965, 0.714, 12.644], [2.683, 5.348, 9.93], [8.544, 0.18, 9.139], [5.803, 9.532, 7.347], [6.145, 2.661, 7.885], [0.892, 7.412, 6.566], [7.179, 6.339, 8.573], [7.764, 6.034, 13.263], [1.573, 4.13, 9.487], [2.392, 1.414, 13.394], [2.012, 0.276, 8.803], [4.918, 3.121, 5.57], [3.5, 4.783, 11.169], [10.025, 1.533, 5.726], [2.138, 0.876, 10.3], [9.876, 9.212, 11.114], [6.453, 6.8, 11.143], [3.613, 2.255, 6.081], [2.327, 6.868, 10.53], [0.824, 8.656, 11.796], [1.825, 9.97, 22.809], [8.831, 8.299, 23.94], [0.092, 5.862, 22.331], [0.08, 8.016, 18.086], [8.818, 3.001, 21.787], [8.362, 0.706, 16.739], [8.84, 4.873, 22.837], [2.864, 3.149, 16.47], [5.214, 8.274, 20.236], [7.082, 7.054, 24.068], [3.969, 6.467, 20.393], [10.211, 9.2, 20.457], [5.329, 1.907, 23.514], [1.717, 2.251, 19.726], [0.896, 2.531, 16.723], [1.08, 6.747, 16.02], [2.943, 5.025, 15.125], [4.944, 9.984, 19.109], [3.572, 0.571, 23.347], [7.073, 0.571, 23.358], [5.328, 8.307, 23.933], [3.327, 9.167, 20.698], [3.558, 3.963, 21.31], [7.799, 2.761, 16.895], [8.954, 5.888, 15.725], [3.584, 9.493, 24.65], [3.622, 9.068, 16.491], [8.832, 1.903, 23.53], [9.474, 7.867, 16.283], [7.806, 9.871, 13.859], [3.461, 0.732, 19.592], [3.592, 5.866, 22.33], [5.056, 2.989, 16.095], [1.83, 1.907, 23.512], [0.209, 6.523, 20.288], [1.82, 7.4, 22.133], [7.923, 4.888, 17.414], [3.451, 1.396, 21.531], [9.342, 8.433, 14.418], [7.1, 6.586, 20.457], [1.843, 2.976, 21.728], [5.342, 4.879, 22.827], [6.667, 0.68, 17.831], [0.071, 0.569, 23.357], [5.322, 7.399, 22.127], [3.581, 7.052, 24.07], [8.422, 6.735, 18.054], [0.077, 9.489, 24.658], [9.656, 0.63, 18.298], [8.852, 0.283, 20.301], [7.071, 9.492, 24.658], [3.744, 1.786, 17.775], [1.841, 4.877, 22.828], [0.082, 7.048, 24.076], [7.352, 1.2, 21.484], [7.096, 5.863, 22.329], [0.097, 3.931, 21.277], [9.358, 0.726, 14.965], [5.138, 2.206, 19.871], [5.33, 9.972, 22.798], [5.77, 2.437, 18.015], [5.435, 7.561, 18.341], [0.057, 2.485, 18.644], [8.771, 7.604, 19.924], [5.301, 3.005, 21.75], [1.828, 8.302, 23.938], [7.561, 9.21, 19.932], [1.948, 10.021, 18.681], [10.351, 1.254, 21.499], [8.834, 7.396, 22.132], [8.825, 9.966, 22.812], [1.545, 8.348, 20.228], [1.967, 8.827, 17.204], [2.44, 7.357, 18.519], [8.856, 2.375, 19.803], [9.806, 4.319, 18.13], [0.482, 4.715, 14.348], [6.804, 4.826, 15.557], [0.163, 6.064, 11.498], [6.122, 4.48, 18.289], [0.497, 9.864, 13.864], [6.534, 2.767, 14.869], [2.584, 4.63, 17.84], [0.645, 9.375, 15.999], [7.054, 3.89, 21.368], [5.656, 9.34, 17.216], [2.643, 2.492, 14.593], [5.627, 3.166, 13.409], [0.802, 5.892, 18.142], [10.438, 2.722, 14.651], [4.303, 5.788, 18.488], [3.936, 4.478, 13.137], [7.859, 9.2, 16.45], [6.779, 0.872, 15.175]]}, "run_times": ["melt and quench of 2 cells with the learned potential PET-MAD, 64 runs (166 atoms): 3,004 to 6,030 s each on 4 vCPUs (AMD EPYC).", "r²SCAN relaxation, 127 runs (166 atoms): 113 to 1,209 s each on 16 vCPUs (AMD EPYC, Intel Xeon).", "HSE06 single point, 4 runs (166 atoms): 428 to 587 s each on 16 vCPUs (AMD EPYC)."]}